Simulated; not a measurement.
{"material": "a (100) superlattice of rutile TiO₂ and GeO₂, with 1 and 1 planes of cations in turn, stress-free", "wanted": "its energy against competing phases", "series": ["a (100) superlattice of rutile TiO₂ and another oxide, with 1 and 1 planes of cations in turn, stress-free: that oxide changes", "a (hkl) superlattice of rutile TiO₂ and GeO₂, with 1 and 1 planes of cations in turn, stress-free: the layers' plane changes", "a (100) superlattice of rutile TiO₂ and GeO₂, stress-free: the number of planes of each changes"], "method": "Plane-wave PAW DFT in VASP 6.6.1 (a patched build, r10), at 0 K and without spin, in a neutral periodic cell, Ti₂Ge₂O₈. It has a cutoff of 600 eV, mostly the GW potentials, a correction for Pulay stress, and 24 k-points, moved a quarter of a step off Γ. The learned potential PET-MAD searched for distortions from 34 shaken starts, and PBEsol relaxed its lowest minimum. Each functional relaxed the atoms and the lattice itself, and went on downhill wherever a vibration at Γ was unstable, alone or with a strain, whose stiffness was taken from the learned potential. So only distortions with this cell's period were tried. Each other phase has its own search and relaxations, in a cell and on a k-mesh of its own. HSE06's energies are for the r²SCAN+rVV10 structures, as PBEsol's on a fine k-mesh plus the hybrid's change from it on a coarse one.", "definitions": "A formula unit is that of the undoped host, TiO₂, with its share of any added or missing atoms. Energies have no zero-point or thermal part, and no surfaces. A cell's framework is the bonds of the cations on Ti's sites, up to 1.3 times each one's mean length. The cell counts as its phase while it keeps most of the ideal framework's bonds, gains few others, and keeps roughly its shape, so it may be tilted, distorted, or rebuilt around a dopant. Coordinations are Hoppe's effective ones. Other compounds of these elements, which weren't tried, may lie lower.", "known_errors": ["Against measurements, where the first method is judged by marks that were set beforehand.", "The enthalpy from undoped rutile to anatase, brookite and α-PbO₂-type TiO₂, in r²SCAN+rVV10, PBEsol, the LDA and HSE06: 3 changes are off by 169%, 287%, 240% and 305% of their mean size (mark 50%); the sign is right in 0, 0, 0 and 0 of 3 (mark 100%). That misses.", "No superlattice has a check against measurements.", "No energy of splitting has a check against measurements.", "In four cases, finer k-meshes moved these energies by up to 1.5 meV per formula unit (6% of that difference), and HSE06's by up to 4 meV (1% of that one).", "The learned potential slightly favours polar forms. Of the first 135 cells that were searched again from another seed, two ended lower, by 1 and 4 meV per formula unit. "], "a_formula_unit_could_split_into": {"rutile TiO₂": 0.5, "rutile GeO₂": 0.5}, "its energy over the compounds into which it could split, in meV per formula unit": {"r²SCAN+rVV10": 23.0, "PBEsol": 9.0, "LDA": 12.3, "HSE06": 25.9, "methods_agree_on_the_sign": "yes"}, "each_phase_in_r²SCAN+rVV10": {"rutile": {"space_group": "Cmmm", "a_b_c_A": [4.517, 4.517, 2.895], "volume_per_formula_unit_A3": 29.53, "mean_bond_A_and_coordination": {"Ti": [1.944, 6.0], "Ge": [1.899, 6.0]}, "framework's_bonds": {"ideal": 24, "lost": 0, "new": 0}, "largest_shift_from_an_ideal_site_A": 0.03, "HSE06_gap_eV": 2.93}, "rutile TiO₂": {"space_group": "P4_2/mnm", "a_b_c_A": [4.584, 4.584, 2.951], "volume_per_formula_unit_A3": 31.0, "mean_bond_A_and_coordination": {"Ti": [1.954, 6.0]}, "framework's_bonds": {"ideal": 48, "lost": 0, "new": 0}, "largest_shift_from_an_ideal_site_A": 0.0, "HSE06_gap_eV": 3.4}, "rutile GeO₂": {"space_group": "P4_2/mnm", "a_b_c_A": [4.404, 4.404, 2.875], "volume_per_formula_unit_A3": 27.87, "mean_bond_A_and_coordination": {"Ge": [1.887, 6.0]}, "framework's_bonds": {"ideal": 48, "lost": 0, "new": 0}, "largest_shift_from_an_ideal_site_A": 0.0, "HSE06_gap_eV": 3.77}}, "run_times": ["a search with the learned potential PET-MAD, 3 runs (12 to 24 atoms): 43 to 63 s each on 16 vCPUs (AMD EPYC).", "PBEsol relaxation in VASP, 8 runs (12 to 24 atoms): 45 to 577 s each on 16 vCPUs (AMD EPYC, Intel Xeon).", "PBEsol forces on displaced atoms in VASP, 10 runs (12 to 24 atoms): 254 to 931 s each on 16 vCPUs (AMD EPYC, Intel Xeon).", "r²SCAN+rVV10 relaxation in VASP, 5 runs (12 to 24 atoms): 493 to 1,492 s each on 16 vCPUs (AMD EPYC, Intel Xeon).", "PBEsol permittivity and Born charges by perturbation theory in VASP, 4 runs (12 to 24 atoms): 195 to 1,226 s each on 16 vCPUs (AMD EPYC, Intel Xeon).", "r²SCAN+rVV10 forces on displaced atoms in VASP, 5 runs (12 to 24 atoms): 602 to 924 s each on 16 vCPUs (AMD EPYC, Intel Xeon).", "r²SCAN+rVV10 forces on a crystal that slides across the grid in VASP, 3 runs (12 to 24 atoms): 138 to 209 s each on 16 vCPUs (Intel Xeon).", "r²SCAN+rVV10 relaxation under constant forces in VASP (12 atoms): 467 s on 16 vCPUs (AMD EPYC).", "r²SCAN+rVV10 levels on a fine mesh in VASP (12 atoms): 195 s on 16 vCPUs (AMD EPYC).", "PBEsol relaxation under constant forces in VASP (12 atoms): 82 s on 16 vCPUs (AMD EPYC).", "PBEsol levels on a fine mesh in VASP, 4 runs (12 to 24 atoms): 110 to 295 s each on 16 vCPUs (AMD EPYC, Intel Xeon).", "LDA relaxation in VASP, 3 runs (12 to 24 atoms): 113 to 877 s each on 16 vCPUs (AMD EPYC).", "LDA forces on displaced atoms in VASP, 3 runs (12 to 24 atoms): 183 to 407 s each on 16 vCPUs (AMD EPYC, Intel Xeon).", "LDA permittivity and Born charges by perturbation theory in VASP (12 atoms): 217 s on 16 vCPUs (AMD EPYC).", "LDA relaxation under constant forces in VASP (12 atoms): 78 s on 16 vCPUs (AMD EPYC).", "LDA levels on a fine mesh in VASP (12 atoms): 61 s on 16 vCPUs (Intel Xeon).", "HSE06 single point in VASP, 3 runs (12 to 24 atoms): 218 to 667 s each on 32 vCPUs (AMD EPYC, Intel Xeon).", "dielectric-dependent hybrid single point in VASP (12 atoms): 359 s on 32 vCPUs (AMD EPYC)."]}